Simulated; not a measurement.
{"formula": "PtI4", "space_group": "Pbca", "property": "refractive index and optical absorption", "method": {"name": "r²SCAN+rVV10 by independent particles, moved to HSE06's gap, without excitons, local fields, phonons or spin–orbit coupling", "program": "dft", "known_error": "In our tests on 54 crystals with direct gaps over 1.2 eV, it missed the refractive index measured below the gap by 3% on average, while Abbe numbers were about a quarter too high, and absorption near the edge was often only half the measured."}, "notes": ["Local fields would lower the index and the absorption most for light polarised perpendicular to its chains. If p, d or f levels of Pt and I form a band edge, spin–orbit coupling mixes them, which can brighten a weak or forbidden transition, though not one that parity forbids, and can shrink the spread between polarisations.", "The onsets share the error of HSE06's gap. In our tests on nine compounds of Pd, Pt or Ir without moments, none an oxide, fluoride or chloride, HSE06 missed the measured gap by 0.3 eV on average, either way.", "The remaining notes are on the crystal's structure and ground state.", "With spin–orbit coupling a gap in r²SCAN+rVV10 is usually too narrow, so it needn't be nearer the real one than the gap without."], "caution": "Some of these results are doubtful; see the notes after them.", "values": {"refractive_index_at_long_wavelengths": 3.35, "electronic_permittivity": 11.2, "refractive_index_at_589_nm": 4.69, "refractive_index_at_589_nm_by_polarisation": {"along a": 4.67, "along b": 4.41, "along c": 4.98}, "birefringence_at_long_wavelengths": 0.144, "birefringence_at_589_nm": 0.564, "abbe_number": null, "onset_of_direct_absorption_at_1_per_μm_eV": 1.47, "onset_above_band_gap_eV": 0.12, "onset_of_direct_absorption_at_10_per_μm_eV": 1.67, "direct_absorption_at_589_nm_per_μm": 52, "efficiency_of_an_ideal_solar_cell_0.5_μm_thick_by_direct_absorption_percent": 29.7}, "structure": {"cell": {"a": 6.896, "b": 12.919, "c": 15.662}, "sites": [["Pt", "8c", 0.0905, 0.1675, 0.1886], ["I", "8c", 0.0634, 0.7107, 0.9327], ["I", "8c", 0.0875, 0.717, 0.6916], ["I", "8c", 0.2261, 0.55, 0.3165], ["I", "8c", 0.252, 0.545, 0.0709]], "relaxed_in": "r²SCAN+rVV10", "starting_structure": "a measured one from the Crystallography Open Database"}, "ground_state": {"method": "r²SCAN+rVV10", "program": "dft", "energy_above_hull_meV_per_atom": 0, "magnetic_order": "none"}, "notes_on_the_results": {"notes": ["Every transition is moved up by 0.51 eV, which makes the least direct gap 1.37 eV, as in HSE06. That is also its band gap, to within 0.02 eV.", "The transition across r²SCAN+rVV10's least direct gap, at Γ, is forbidden or nearly so: its Kane energy 2|p|²/m is under 0.01 eV. The first transition at that point whose mean Kane energy is 1 eV or more lies 0.63 eV higher.", "Some polarisation reaches 1 per μm at 1.44 eV, and at 1.53 eV all of them do, a spread of 0.09 eV. By axis, it is first reached at 1.53 eV along a, 1.49 eV along b and 1.44 eV along c.", "Up to 8 eV, the mean ε₂, smoothed by 0.1 eV, has peaks of 22 at 2.2 eV, 4.9 at 4.1 eV and 4.3 at 5.5 eV.", "Light of 589 nm lies above the direct gap, so the index there is the real part of a complex one, which we haven't tested and which can change fast with the wavelength. The mean index doesn't rise from 656 nm to 486, where it is 4.85 and 2.65, so it has no Abbe number.", "Sunlight (AM1.5G) offers 34.6 mA/cm² above the band gap of 1.35 eV, of which a film 500 nm thick on a mirror, with no reflection at its front, absorbs 30.6. With only the radiative loss of a perfect absorber with that gap, a film's efficiency would be 29.7%.", "Spin–orbit coupling, which is left out, narrows the least direct gap by 0.27 eV, and may move the onsets by as much.", "The remaining notes are on the crystal's structure and ground state.", "Learned potentials relaxed some other structures of this formula and put them higher, and DFT didn't calculate them, so one may still be lower.", "The ground state's band edges weren't searched for again with spin–orbit coupling, so its gap with that may be too wide.", "In our tests on compounds of Rh, Ir, Pd, Pt or Au with oxygen or a halogen, so narrow a gap in r²SCAN+rVV10 was typically 45 to 65% narrower than HSE06's, which may itself be too wide."]}, "run_times": {"this_property": ["HSE06 single point with band energies (40 atoms, 4 k-points, bands at 2 k-points): 93 s on 32 vCPUs (Intel Xeon).", "r²SCAN+rVV10 single point with independent-particle optics (40 atoms, 45 k-points, 620 bands, k·p interpolation between the k-points): 6.5 min on 16 vCPUs (Intel Xeon).", "r²SCAN+rVV10 single point with independent-particle optics (40 atoms, 45 k-points, 1 k-point for the optics, 106 empty bands): 2.9 min on 16 vCPUs (Intel Xeon).", "Together these used 3.3 vCPU-hours."]}}